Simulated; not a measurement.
{"formula": "GdURu2", "space_group": "P4/mmm", "property": "plasma frequency and Fermi velocity", "method": {"name": "r²SCAN", "program": "The DFT code and BoltzTraP2 26.3.1", "known_error": "In our tests on 28 metals, its plasma frequencies missed the measured ones by 13% in the median and were mostly too high, most of all in the magnets Fe and FeSn, at 1.7 and 2.6 times the measured."}, "notes": ["BoltzTraP2 interpolated the bands from 243 irreducible k-points. The sums over the Fermi surface are at 300 K, without spin–orbit coupling. The plasma frequency is Drude's, unscreened. All electrons are taken to have one mean free path λ, which isn't calculated. Correlations that make electrons heavier are left out.", "In reality an actinide's 5f bands are much changed by spin–orbit coupling and by correlation, which are left out, so these figures are only a rough guide wherever those bands reach the Fermi level.", "These are the figures of the magnetic order that is given, and can change much with that order.", "The remaining notes are on the crystal's structure and ground state.", "A partly filled 5f shell has several states in r²SCAN, and a calculation can end in one that is up to 0.1 eV per atom above the lowest, with another gap and another ranking of the magnetic orders. In our tests, r²SCAN's volumes for metals with moments on uranium ran from 4% too small to 7% too large.", "DFT can miss strong correlation in the 5f bands of uranium, so the real states at the Fermi level may be quite different.", "r²SCAN can give a metal moments that are too large, or that the real one lacks, and can choose the wrong order."], "caution": "The crystal's structure or ground state is in some doubt; see the notes after the results.", "values": {"plasma_frequency_eV": 3.46, "rms_fermi_velocity_1e5_m_per_s": 3.89, "resistivity_times_mean_free_path_1e-16_ohm_m2": 18.3, "lowest_plasma_frequency_eV": 2.8, "highest_plasma_frequency_eV": 3.75, "resistivity_times_mean_free_path_along_best_axis_1e-16_ohm_m2": 16.2, "resistivity_times_mean_free_path_along_worst_axis_1e-16_ohm_m2": 24.8, "spin_polarisation_of_current_percent": -40}, "structure": {"cell": {"a": 3.348, "c": 7.068}, "sites": [["Gd", "1a", 0, 0, 0], ["U", "1b", 0, 0, 0.5], ["Ru", "2h", 0.5, 0.5, 0.2875]], "relaxed_in": "r²SCAN", "starting_structure": "a calculated one from the Alexandria database"}, "ground_state": {"method": "r²SCAN", "program": "dft", "energy_above_hull_meV_per_atom": 86, "magnetic_order": "ferromagnetic"}, "notes_on_the_results": {"notes": ["The plasma frequency is 3.75 eV in the ab plane and 2.80 along c, with a root mean square of 3.46.", "The resistivity times λ is 16.2 × 10⁻¹⁶ Ω m² in the ab plane and 24.8 along c, with a harmonic mean of 18.3.", "The mean plasma frequency is 1.90 eV for the majority spin and 2.89 eV for the minority spin, which add in squares. In these sums the two spins have 0.38 and 0.22 states per eV and atom, with root-mean-square velocities of 2.70 and 5.31 × 10⁵ m/s. With one relaxation time, the current's spin polarisation is 40%, in favour of the minority spin.", "The remaining notes are on the crystal's structure and ground state.", "The ground state's moments on uranium are the spins alone, without the orbital moments that spin–orbit coupling brings. The real moments on uranium, and their order, may be quite different, and in many such metals they vanish."]}, "run_times": {"this_property": ["r²SCAN single point with band energies, 3 runs (4 atoms, 2,700 k-points, spin-polarised): from 15 s (bands at 320 k-points) to 19 s (bands at 243 k-points) on 16 vCPUs (Intel Xeon), summing to 51 s.", "BoltzTraP2, band interpolation and Boltzmann transport, 2 runs (4 atoms, 12 bands): 13 s (105 irreducible k-points) and 21 s (243 irreducible k-points) on 4 vCPUs (AMD EPYC).", "Together these used 16 vCPU-minutes."]}}